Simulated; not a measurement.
{"formula": "FrCaAlF6", "space_group": "Imma", "property": "band gap", "method": {"name": "HSE06, without phonons or spin–orbit coupling, but for the values that name the coupling", "program": "dft"}, "notes": ["The change that spin–orbit coupling makes to the gap is from HSE06 made self-consistent with it.", "Coordinates of k are in the reciprocal axes of the conventional cell.", "The remaining notes are on the crystal's structure and ground state.", "Nearly all the compounds of Fr from which the hull is built are copies of like elements' compounds, so a missing competing phase is likelier than usual."], "structure": {"cell": {"a": 7.278, "b": 7.85, "c": 10.4}, "sites": [["Fr", "4e", 0, 0.25, 0.6072], ["Ca", "4a", 0, 0, 0], ["Al", "4c", 0.25, 0.25, 0.25], ["F", "4e", 0, 0.25, 0.2677], ["F", "4e", 0, 0.25, 0.902], ["F", "16j", 0.2334, 0.0884, 0.1281]], "relaxed_in": "r²SCAN", "starting_structure": "a guess, made by putting other elements into another crystal's structure, with its cell estimated from like compounds, by learned potentials and a fit to DFT's volumes"}, "values": {"band_gap_eV": 8.76, "gap_type": "indirect", "valence_top_at": "zone-boundary point k = (0, 0, 1)", "conduction_bottom_at": "Γ", "least_direct_gap_eV": 8.82, "least_direct_gap_at": "Γ", "band_gap_with_spin_orbit_eV": 8.58, "gap_type_with_spin_orbit": "indirect, but nearly direct", "least_direct_gap_with_spin_orbit_eV": 8.6}, "ground_state": {"method": "r²SCAN", "program": "dft", "energy_above_hull_meV_per_atom": 0, "band_gap_eV": 7.5, "band_gap_with_spin_orbit_eV": 7.44, "magnetic_order": "none"}, "notes_on_the_results": {"on_the_method": {"known_error": "In our tests on 19 halides to which it gave over 6 eV, HSE06 was 2 eV narrower than the measured gap on average."}}, "run_times": {"this_property": ["HSE06 single point with band energies (18 atoms, 3×3×3 k-mesh, bands at 6 k-points): 24 s on 32 vCPUs (Intel Xeon).", "HSE06 single point (18 atoms, 16 k-points): 7 s on 16 vCPUs (AMD EPYC).", "HSE06+SOC single point (18 atoms, 16 k-points): 4.6 min on 32 vCPUs (Intel Xeon).", "Together these used 2.7 vCPU-hours."]}}